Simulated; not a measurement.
{"series": "direct exchange between the top two layers, as the cover changes (dopant: Ge; crystal: Si; face: (001)-2×1)", "what_changes": "the cover", "about": "These values are gathered from the members' own records, and the series may have further members that aren't given here. A pair of members is compared in the methods that have both. The methods disagree on it if two put it in opposite orders, each by more than any stated margin, and it's otherwise too close to tell if one is within that margin. Signs are counted likewise. A percentage is null where the mean size is within the margin. Agreement between methods doesn't show that they're right.", "quantities": [{"quantity": "the barrier from the lowest earlier minimum on the surface to the saddle, in eV", "methods_and_checks": [{"for": ["Cl", "none"], "about": "Plane-wave PAW DFT on slabs in the DFT code, with no zero-point terms. A learned potential proposed the structures, r²SCAN+rVV10 converged them, and any other method is a single point on those. This sort of step hasn't been checked against measurements. Where 17 of our saddles' energies from the gas were set against experiments, mostly for small molecules on silicon and metals, r²SCAN+rVV10 was off by 0.38 eV on average (70% of their mean size), and too low in 16. On the same structures the error was 0.30 eV (55%) in rev-vdW-DF2, 0.28 eV (51%) in RPBE. RPBE has no dispersion term, so can put a state that dispersion binds, as it does a large adsorbed molecule, far too high. The methods' agreement is therefore also counted without it."}, {"for": ["H"], "about": "Plane-wave PAW DFT on slabs in the DFT code, with no zero-point terms. A learned potential proposed the structures, r²SCAN+rVV10 converged them, and any other method is a single point on those. This sort of step hasn't been checked against measurements. Where 17 of our saddles' energies from the gas were set against experiments, mostly for small molecules on silicon and metals, r²SCAN+rVV10 was off by 0.38 eV on average (70% of their mean size), and too low in 16. On the same structures the error was 0.30 eV (55%) in rev-vdW-DF2, 0.28 eV (51%) in RPBE. RPBE has no dispersion term, so can put a state that dispersion binds, as it does a large adsorbed molecule, far too high. The methods' agreement is therefore also counted without it. A value “on a cluster” is a hybrid's on the slab, corrected to the named method on a cluster that is cut from it, and so isn't independent of that hybrid's."}], "members": [{"member": "Cl", "r²SCAN+rVV10": 3.58, "HSE06-D3(BJ)": 3.71, "rev-vdW-DF2": 3.21, "RPBE": 3.25}, {"member": "H", "note": "Its own record lists a doubt. In one of its states a bare dimer is flat, and the methods disagree on what that costs.", "r²SCAN+rVV10": 3.59, "HSE06-D3(BJ)": 3.71, "rev-vdW-DF2": 3.42, "RPBE": 3.43}, {"member": "none", "note": "Its own record lists a doubt. In one of its states a bare dimer is flat, and the methods disagree on what that costs.", "r²SCAN+rVV10": 1.66, "HSE06-D3(BJ)": 1.71, "rev-vdW-DF2": 1.34, "RPBE": 1.39}], "agreement": {"margin": 0.03, "all methods but RPBE": {"on_each_member's_sign": {"agree": 3, "disagree": 0}, "on_each_pair's_order": {"agree": 2, "disagree": 0, "too_close_to_tell": 1}}, "all methods": {"on_each_member's_sign": {"agree": 3, "disagree": 0}, "on_each_pair's_order": {"agree": 2, "disagree": 0, "too_close_to_tell": 1}}, "HSE06-D3(BJ) against r²SCAN+rVV10": {"on_each_member's_sign": {"agree": 3, "disagree": 0}, "on_each_pair's_order": {"agree": 2, "disagree": 0, "too_close_to_tell": 1}, "mean_difference": 0.1, "mean_absolute_difference_as_percent_of_the_mean_size": 3.4, "mean_absolute_difference_in_changes_between_members_as_percent_of_their_mean_size": 4.1}, "rev-vdW-DF2 against r²SCAN+rVV10": {"on_each_member's_sign": {"agree": 3, "disagree": 0}, "on_each_pair's_order": {"agree": 2, "disagree": 0, "too_close_to_tell": 1}, "mean_difference": -0.287, "mean_absolute_difference_as_percent_of_the_mean_size": 9.7, "mean_absolute_difference_in_changes_between_members_as_percent_of_their_mean_size": 10.4}, "RPBE against r²SCAN+rVV10": {"on_each_member's_sign": {"agree": 3, "disagree": 0}, "on_each_pair's_order": {"agree": 2, "disagree": 0, "too_close_to_tell": 1}, "mean_difference": -0.253, "mean_absolute_difference_as_percent_of_the_mean_size": 8.6, "mean_absolute_difference_in_changes_between_members_as_percent_of_their_mean_size": 8.8}}}, {"quantity": "the largest rise on the whole way from the reactants to the products, any desorption included, in eV", "methods_and_checks": [{"for": ["Cl", "none"], "about": "Plane-wave PAW DFT on slabs in the DFT code, with no zero-point terms. A learned potential proposed the structures, r²SCAN+rVV10 converged them, and any other method is a single point on those. This sort of step hasn't been checked against measurements. Where 17 of our saddles' energies from the gas were set against experiments, mostly for small molecules on silicon and metals, r²SCAN+rVV10 was off by 0.38 eV on average (70% of their mean size), and too low in 16. On the same structures the error was 0.30 eV (55%) in rev-vdW-DF2, 0.28 eV (51%) in RPBE. RPBE has no dispersion term, so can put a state that dispersion binds, as it does a large adsorbed molecule, far too high. The methods' agreement is therefore also counted without it."}, {"for": ["H"], "about": "Plane-wave PAW DFT on slabs in the DFT code, with no zero-point terms. A learned potential proposed the structures, r²SCAN+rVV10 converged them, and any other method is a single point on those. This sort of step hasn't been checked against measurements. Where 17 of our saddles' energies from the gas were set against experiments, mostly for small molecules on silicon and metals, r²SCAN+rVV10 was off by 0.38 eV on average (70% of their mean size), and too low in 16. On the same structures the error was 0.30 eV (55%) in rev-vdW-DF2, 0.28 eV (51%) in RPBE. RPBE has no dispersion term, so can put a state that dispersion binds, as it does a large adsorbed molecule, far too high. The methods' agreement is therefore also counted without it. A value “on a cluster” is a hybrid's on the slab, corrected to the named method on a cluster that is cut from it, and so isn't independent of that hybrid's."}], "members": [{"member": "Cl", "r²SCAN+rVV10": 3.58, "HSE06-D3(BJ)": 3.71, "rev-vdW-DF2": 3.21, "RPBE": 3.25}, {"member": "H", "note": "Its own record lists a doubt. In one of its states a bare dimer is flat, and the methods disagree on what that costs.", "r²SCAN+rVV10": 3.59, "HSE06-D3(BJ)": 3.71, "rev-vdW-DF2": 3.42, "RPBE": 3.43}, {"member": "none", "note": "Its own record lists a doubt. In one of its states a bare dimer is flat, and the methods disagree on what that costs.", "r²SCAN+rVV10": 1.66, "HSE06-D3(BJ)": 1.71, "rev-vdW-DF2": 1.34, "RPBE": 1.39}], "agreement": {"margin": 0.03, "all methods but RPBE": {"on_each_member's_sign": {"agree": 3, "disagree": 0}, "on_each_pair's_order": {"agree": 2, "disagree": 0, "too_close_to_tell": 1}}, "all methods": {"on_each_member's_sign": {"agree": 3, "disagree": 0}, "on_each_pair's_order": {"agree": 2, "disagree": 0, "too_close_to_tell": 1}}, "HSE06-D3(BJ) against r²SCAN+rVV10": {"on_each_member's_sign": {"agree": 3, "disagree": 0}, "on_each_pair's_order": {"agree": 2, "disagree": 0, "too_close_to_tell": 1}, "mean_difference": 0.1, "mean_absolute_difference_as_percent_of_the_mean_size": 3.4, "mean_absolute_difference_in_changes_between_members_as_percent_of_their_mean_size": 4.1}, "rev-vdW-DF2 against r²SCAN+rVV10": {"on_each_member's_sign": {"agree": 3, "disagree": 0}, "on_each_pair's_order": {"agree": 2, "disagree": 0, "too_close_to_tell": 1}, "mean_difference": -0.287, "mean_absolute_difference_as_percent_of_the_mean_size": 9.7, "mean_absolute_difference_in_changes_between_members_as_percent_of_their_mean_size": 10.4}, "RPBE against r²SCAN+rVV10": {"on_each_member's_sign": {"agree": 3, "disagree": 0}, "on_each_pair's_order": {"agree": 2, "disagree": 0, "too_close_to_tell": 1}, "mean_difference": -0.253, "mean_absolute_difference_as_percent_of_the_mean_size": 8.6, "mean_absolute_difference_in_changes_between_members_as_percent_of_their_mean_size": 8.8}}}, {"quantity": "the reaction energy, in eV", "methods_and_checks": [{"for": ["Cl", "none"], "about": "Plane-wave PAW DFT on slabs in the DFT code, with no zero-point terms. A learned potential proposed the structures, r²SCAN+rVV10 converged them, and any other method is a single point on those. This sort of step hasn't been checked against measurements. Where 17 of our saddles' energies from the gas were set against experiments, mostly for small molecules on silicon and metals, r²SCAN+rVV10 was off by 0.38 eV on average (70% of their mean size), and too low in 16. On the same structures the error was 0.30 eV (55%) in rev-vdW-DF2, 0.28 eV (51%) in RPBE. RPBE has no dispersion term, so can put a state that dispersion binds, as it does a large adsorbed molecule, far too high. The methods' agreement is therefore also counted without it."}, {"for": ["H"], "about": "Plane-wave PAW DFT on slabs in the DFT code, with no zero-point terms. A learned potential proposed the structures, r²SCAN+rVV10 converged them, and any other method is a single point on those. This sort of step hasn't been checked against measurements. Where 17 of our saddles' energies from the gas were set against experiments, mostly for small molecules on silicon and metals, r²SCAN+rVV10 was off by 0.38 eV on average (70% of their mean size), and too low in 16. On the same structures the error was 0.30 eV (55%) in rev-vdW-DF2, 0.28 eV (51%) in RPBE. RPBE has no dispersion term, so can put a state that dispersion binds, as it does a large adsorbed molecule, far too high. The methods' agreement is therefore also counted without it. A value “on a cluster” is a hybrid's on the slab, corrected to the named method on a cluster that is cut from it, and so isn't independent of that hybrid's."}], "members": [{"member": "Cl", "r²SCAN+rVV10": 0.35, "HSE06-D3(BJ)": 0.33, "rev-vdW-DF2": 0.31, "RPBE": 0.28}, {"member": "H", "note": "Its own record lists a doubt. In one of its states a bare dimer is flat, and the methods disagree on what that costs.", "r²SCAN+rVV10": 0.11, "HSE06-D3(BJ)": 0.1, "rev-vdW-DF2": 0.1, "RPBE": 0.09, "ωB97M-V on a cluster": 0.14}, {"member": "none", "note": "Its own record lists a doubt. In one of its states a bare dimer is flat, and the methods disagree on what that costs.", "r²SCAN+rVV10": -0.33, "HSE06-D3(BJ)": -0.31, "rev-vdW-DF2": -0.38, "RPBE": -0.41}], "agreement": {"margin": 0.03, "all methods but RPBE and ωB97M-V on a cluster": {"on_each_member's_sign": {"agree": 3, "disagree": 0}, "on_each_pair's_order": {"agree": 3, "disagree": 0}}, "all methods": {"on_each_member's_sign": {"agree": 3, "disagree": 0}, "on_each_pair's_order": {"agree": 3, "disagree": 0}}, "HSE06-D3(BJ) against r²SCAN+rVV10": {"on_each_member's_sign": {"agree": 3, "disagree": 0}, "on_each_pair's_order": {"agree": 3, "disagree": 0}, "mean_difference": -0.00333, "mean_absolute_difference_as_percent_of_the_mean_size": 6.3, "mean_absolute_difference_in_changes_between_members_as_percent_of_their_mean_size": 5.9}, "rev-vdW-DF2 against r²SCAN+rVV10": {"on_each_member's_sign": {"agree": 3, "disagree": 0}, "on_each_pair's_order": {"agree": 3, "disagree": 0}, "mean_difference": -0.0333, "mean_absolute_difference_as_percent_of_the_mean_size": 12.7, "mean_absolute_difference_in_changes_between_members_as_percent_of_their_mean_size": 5.9}, "RPBE against r²SCAN+rVV10": {"on_each_member's_sign": {"agree": 3, "disagree": 0}, "on_each_pair's_order": {"agree": 3, "disagree": 0}, "mean_difference": -0.0567, "mean_absolute_difference_as_percent_of_the_mean_size": 21.5, "mean_absolute_difference_in_changes_between_members_as_percent_of_their_mean_size": 8.8}}}]}